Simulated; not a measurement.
{"formula": "Cs2RbPaO4", "space_group": "P2/m", "property": "orbital make-up of the electronic states", "method": {"name": "r²SCAN, with Löwdin's projections of the states", "program": "our DFT code", "known_error": "In our tests on 61 crystals, our DFT code and VASP agreed within 0.05 eV on a centre and 1 point on a share nine times in ten, but another choice of orbitals often changes a share by 10 to 60% of itself, and typically moves a centre by 0.1 eV, or by 0.3 for an early metal's d and 0.7 for a metal's p."}, "notes": ["Our DFT code projects the states on free atoms' orbitals, made orthogonal by Löwdin's method, and our own script averages over energy, so counts and shares are approximate.", "A shell's centre is the mean energy of the middle 80% of its filled states, over all its element's atoms, and its marks are the means around their 10% and 90% points. Its count includes its share of the bonds, so a formally empty shell has one too.", "What a shell has below the lowest energy that is counted, as in the 2s bands of N, O and F, is left out, so its count can be short.", "Energies are from the valence-band top, and states are counted down to −12 eV, or −17 for Cs 5p and Rb 4p. A shell may have gaps between its marks, so its centre is a mean and needn't be a level. Weight in a distant band can pull a mark far out, and the centre too.", "In reality the 5f states of Pa are much changed by spin–orbit coupling and by correlation, which are left out, so their figures are only a rough guide.", "The shares of the highest filled and the lowest empty state are means over any states that are degenerate with them. Those within 0.3 eV can differ, since a flatter band nearby can outweigh that state.", "The empty d shell of Cs isn't projected on, so the other atoms' shares take in part of that weight.", "The d shell of Pa is wide enough to take in part of the neighbours' states, so its weight in the filled states can be too high.", "These states are calculated without spin–orbit coupling, which would split Cs 5p and Rb 4p.", "The remaining notes are on the crystal's structure and ground state.", "Few compounds of Pa have been made, so a missing competing phase is likelier than usual.", "Where empty 5f levels set the gap, that in r²SCAN can be far narrower than a hybrid functional's, and we haven't tested it against measurement.", "With spin–orbit coupling a gap in r²SCAN is usually too narrow, so it needn't be nearer the real one than the gap without."], "caution": "Some of these results are doubtful; see the notes after them.", "structure": {"cell": {"a": 7.02, "b": 3.703, "c": 7.319, "beta": 112.69}, "sites": [["Cs", "1a", 0, 0, 0], ["Cs", "1e", 0.5, 0.5, 0], ["Rb", "1f", 0, 0.5, 0.5], ["Pa", "1g", 0.5, 0, 0.5], ["O", "2m", 0.3233, 0, 0.6634], ["O", "2n", 0.3147, 0.5, 0.3199]], "relaxed_in": "r²SCAN", "starting_structure": "a calculated one from the Alexandria database"}, "values": {"filled_shells": {"Cs 5p": {"electrons_per_atom": 5.9, "centre_eV": -8.53, "lower_mark_eV": -9.7, "upper_mark_eV": -7.3}, "Rb 4p": {"electrons_per_atom": 5.9, "centre_eV": -9.96, "lower_mark_eV": -10.3, "upper_mark_eV": -9.6}, "Pa 6d": {"electrons_per_atom": 1.7, "centre_eV": -2.45, "lower_mark_eV": -4.4, "upper_mark_eV": -1.5}, "Pa 5f": {"electrons_per_atom": 1.5, "centre_eV": -1.32, "lower_mark_eV": -2.1, "upper_mark_eV": -0.5}, "O 2p": {"electrons_per_atom": 4.9, "centre_eV": -1.63, "lower_mark_eV": -2.8, "upper_mark_eV": -0.6}}, "shares_within_0.3_eV_of_the_valence_band_top_percent": {"O 2p": 79, "Pa 5f": 9, "the rest": 12}, "shares_within_0.3_eV_of_the_conduction_band_bottom_percent": {"Pa 6d": 2, "Pa 5f": 1, "O 2p": 1, "the rest": 96}, "shares_of_the_highest_filled_state_percent": {"O 2p": 79, "Pa 5f": 9, "the rest": 11}, "shares_of_the_lowest_empty_state_percent": {"O 2p": 1, "Pa 6d": 1, "the rest": 99}}, "ground_state": {"method": "r²SCAN", "program": "our DFT code", "energy_above_hull_meV_per_atom": 7, "magnetic_order": "none"}, "notes_on_the_results": {"notes": ["The highest energy at which Cs 5p holds most of the states is −7.05 eV, and the next band begins 3.80 eV above that. The highest energy at which Rb 4p holds most of the states is −9.65 eV, with no empty range between that and the next filled states.", "The rest of the states lies in shells that aren't named, such as most elements' outer s, or in no orbital, as between the atoms. At the conduction-band bottom it is so large that the named shells are a poor description. Most metals' empty p shells aren't projected on, so their neighbours' counts and shares take in part of that weight."]}, "run_times": {"this_property": ["Our DFT code, r²SCAN single point with density of states (8 atoms, 112 k-points, 1,080-point k-mesh for the density of states): 14 s on 16 vCPUs (Intel Xeon)."]}}